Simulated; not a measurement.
{"formula": "KHg2RuBr8", "space_group": "P-1", "property": "one free layer's structure and bands, and the energy to peel it off the crystal", "method": {"name": "r²SCAN+rVV10, with HSE06 for the gap that is marked so", "program": "dft", "known_error": "Layers with moments or a Hubbard U are all but untested against measurement, and in our tests of r²SCAN+rVV10 on others its exfoliation energies lay within the wide scatter of measurements for three crystals and 35% under the one measurement for a fourth, the gaps of 11 monolayers were on average a fifth narrower than tunnelling spectra give on a substrate (which itself narrows them), and the ionisation energies of three dichalcogenides were within 0.15 eV of the usual values on a substrate, so that with the narrow gaps their affinities came out 0.4 to 0.6 eV too large, while wide-gap BN's ionisation energy was 1.5 eV too small. Those tests were all without HSE06."}, "notes": ["X lies along the layer's a, and Y along its b.", "The layer's other figures leave out spin–orbit coupling.", "The free layer keeps the order of spins that it has within the crystal, and no other was tried.", "The layer was relaxed with about 14 Å of vacuum between its images, keeping its symmetry, and wasn't tested for distortions or unstable vibrations. Its cell is converged to about 0.3% by its stress, with any steps made between relaxations in fixed cells.", "The space group and the ground state are the bulk crystal's, as are the sizes of the errors in the later notes, though their warnings about the method hold for the layer too.", "The remaining notes are on the crystal's structure and ground state.", "Without a U, the gap in r²SCAN+rVV10 of a compound with moments on an open d shell can be several times too narrow.", "The magnetic orders were compared without spin–orbit coupling, which is strong on Ru, and can change which is lowest.", "r²SCAN+rVV10 can choose the wrong magnetic order, or give one to a crystal that really has none."], "caution": "Some of these results are doubtful; see the notes after them.", "structure": {"free_layer": {"layer_group_in_its_standard_setting": "p-1", "cell": {"a": 6.811, "b": 8.557, "gamma": 89.96}, "columns": ["element", "x", "y", "height_Å", "moment_within_its_sphere_μB"], "atoms": [["K", 0.0, 0.0, 0.0, 0.0], ["Hg", 0.4991, 0.2429, -0.006, 0.0], ["Hg", 0.5009, 0.7571, 0.006, 0.0], ["Ru", 0.0, 0.5, 0.0, 0.78], ["Br", 0.6045, 0.0017, -1.745, 0.0], ["Br", 0.1548, 0.3002, -1.478, 0.02], ["Br", 0.1574, 0.6998, -1.465, 0.02], ["Br", 0.6982, 0.5026, -1.449, -0.01], ["Br", 0.3018, 0.4974, 1.449, -0.01], ["Br", 0.8426, 0.3002, 1.465, 0.02], ["Br", 0.8452, 0.6998, 1.478, 0.02], ["Br", 0.3955, 0.9983, 1.745, 0.0]], "relaxed_in": "r²SCAN+rVV10"}, "bulk_crystal": {"cell": {"a": 6.739, "b": 6.659, "c": 8.546, "alpha": 70.07, "beta": 82.57, "gamma": 80.19}, "sites": [["K", "1a", 0, 0, 0], ["Hg", "2i", 0.5041, 0.5753, 0.2265], ["Ru", "1g", 0, 0.5, 0.5], ["Br", "2i", 0.0709, 0.5151, 0.7766], ["Br", "2i", 0.1607, 0.8325, 0.3604], ["Br", "2i", 0.3389, 0.2811, 0.4878], ["Br", "2i", 0.462, 0.8016, 0.9143]], "relaxed_in": "r²SCAN+rVV10", "starting_structure": "a calculated one from the Alexandria database"}}, "values": {"exfoliation_energy_meV_per_Å2": null, "exfoliation_energy_without_relaxing_the_layer_meV_per_Å2": 18.6, "layer_band_gap_eV": null, "layer_spacing_in_the_crystal_Å": 5.93, "shortest_contact_between_layers_Å": 3.1}, "ground_state": {"method": "r²SCAN+rVV10", "program": "dft", "energy_above_hull_meV_per_atom": 26, "magnetic_order": "ferromagnetic", "kind_of_order_is_decided_in_this_method": false}, "notes_on_the_results": {"notes": ["As the free layer relaxes it breaks or forms bonds (Br–Hg goes from 3.95 to 2.79 Å), so it's no longer the crystal's layer. So the relaxed layer's figures are unreliable, and none is given as a value. Its structure is given as its runs left it.", "The layer changes its shape when it's freed, with atoms moving by up to 1.3 Å.", "The layer's gap comes out indirect, with its valence top at X and its conduction bottom at Γ, but by under 0.1 eV, too little for the method to settle.", "In HSE06, by the DFT code, at the same positions and without spin–orbit coupling, the layer's gap is 1.91 eV. The crystal's gap in HSE06 is 1.78 eV.", "In the DFT code's r²SCAN+rVV10, the layer's gap is 0.59 eV with spin–orbit coupling and 0.60 eV without. The run with the coupling was started with the spins along the layer's normal.", "The shortest contact between the crystal's layers is Hg–Br, which may be partly a chemical bond, unlike those in the van der Waals crystals of our tests.", "The remaining notes are on the crystal's structure and ground state.", "The crystal's relaxation moved far from the starting structure.", "The magnetic order is undecided, since the lowest states are too close to rank with confidence.", "The gap depends on the order: in r²SCAN+rVV10 and on the same k-points, another state, with opposed spins and no net moment, has a gap that is 0.18 eV wider."]}, "run_times": {"this_property": ["r²SCAN+rVV10 single point, 21 runs (12 atoms, spin-polarised): from 20 s to 50 s (both of those: 140 k-points) on 16 vCPUs, summing to 12 min.", "r²SCAN+rVV10 relaxation in a fixed cell, 8 runs (12 atoms, 20 k-points, spin-polarised, cell with vacuum): from 22 s (5 steps) to 73 s (10 steps) on 16 vCPUs (Intel Xeon), summing to 6.1 min.", "r²SCAN+rVV10 single point with band energies, 5 runs (12 atoms, spin-polarised, cell with vacuum): from 21 s (12 k-points, bands at 13 k-points) to 73 s (20 k-points, bands at 82 k-points) on 16 vCPUs, summing to 3.8 min.", "HSE06 single point with band energies (12 atoms, 6 k-points, bands at 3 k-points, spin-polarised, cell with vacuum): 44 s on 32 vCPUs (Intel Xeon).", "HSE06 single point with band energies (12 atoms, 24 k-points, bands at 5 k-points, spin-polarised): 38 s on 16 vCPUs (AMD EPYC).", "r²SCAN+rVV10+SOC single point with band energies (12 atoms, 12 k-points, bands at 13 k-points, cell with vacuum): 50 s on 16 vCPUs (AMD EPYC).", "Together these used 6.6 vCPU-hours."]}}